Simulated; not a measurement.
{"material": "amorphous Hf₀.₉P₀.₁O₂.₀₅ on 4H-SiC", "family": "amorphous insulators on GaN and silicon carbide", "design": {"channel": "4H-SiC", "host": "Hf", "guest": "P", "share": 0.1, "nitrogen": 0}, "what": "one cell of amorphous Hf₀.₉P₀.₁O₂.₀₅", "formula": "Hf32O74P4", "method": "Quenched from the melt with the learned potential PET-MAD, which also gave the vibrations, and relaxed with its cell in r²SCAN (our DFT code). The gap with vibrations is from one snapshot, so its difference from the gap at rest is noisy. A gap is at Γ. It passes over one filled level for every 20 anions, and up to as many empty ones that are spread over fewer than ten atoms. The optical permittivity is from r²SCAN in VASP.", "check_against_measurements": {"summary": "Barriers for holes were compared with 18 photoemission values from three groups, mostly of simple oxides on GaN. A change of insulator within one group's values was 0.63 eV off, against 1.03 eV for predicting no change, but among the metal oxides alone it was hardly better than predicting no change. Barriers for electrons failed the same check (1.6 eV off, no better than no change), and oxynitrides, the interface's own dipole and the other properties are unchecked.", "properties": {"barrier for holes": {"bar": "missed, with an error in a change of 0.63 eV, where 0.5 was allowed and predicting no change gives 1.03", "least_change_taken_as_resolved": "0.65 eV"}}, "failed": {"barrier for electrons": "an error in a change of 1.63 eV, against a bar of 0.50 and 1.60 for predicting no change"}}, "known_limit": "Against 12 measured cases on GaN and SiC, ten of this method's conduction edges were within about 0.8 eV, as often high as low. MgO's was about 3 eV too low, and that of an oxide of Al and Ti 1.5 eV too high. So a change in the barrier for electrons between insulators was no better than predicting none.", "caveats": ["By our own rule, a cell is partly crystallised if its cations' strongest Bragg peak is over half a perfect crystal's. Glassy ones have 0.15 to 0.4 of it, and some lie between.", "The hybrid's gaps of these glasses can miss those of real films by about 2 eV either way. Silica's is 9.9 eV against a measured 8.9 (Afanas'ev and Stesmans, 2000), and MgO's barriers on GaN are 2.3 eV for holes and 0.1 for electrons, against a measured 1.2 and 2.8 (Supardan and colleagues, 2019)."], "quench_ps": 13.8, "partly_crystallised": false, "density_g_cm3": 7.964, "optical_permittivity_zz": 3.787, "gap_ev": {"r2scan": 4.737, "hse06": 5.866, "dielectric_dependent_pbe0": 6.772, "dielectric_dependent_pbe0_with_vibrations": 6.564}, "cations": {"Hf": {"anions_around": 6.375, "median_bond_angstrom": 2.101}, "P": {"anions_around": 4.0, "median_bond_angstrom": 1.54}}, "largest_force_left_ev_angstrom": 0.027, "structure_from_learned_potential": {"lattice_angstrom": [[11.371, 0.0, 0.0], [0.0, 11.371, 0.0], [0.0, 0.0, 11.371]], "sites_fractional": [["O", 0.9185, 0.8711, 0.7042], ["O", 0.5184, 0.6079, 0.7747], ["O", 0.4699, 0.0722, 0.1328], ["O", 0.5126, 0.9041, 0.2655], ["O", 0.329, 0.9587, 0.9547], ["Hf", 0.8448, 0.0294, 0.5861], ["O", 0.0902, 0.3564, 0.3002], ["O", 0.0824, 0.3416, 0.7769], ["O", 0.6884, 0.475, 0.2768], ["P", 0.0264, 0.2747, 0.3912], ["O", 0.5951, 0.2444, 0.9576], ["Hf", 0.044, 0.5104, 0.8679], ["O", 0.5106, 0.8985, 0.5009], ["O", 0.3999, 0.0861, 0.329], ["Hf", 0.3445, 0.8304, 0.5267], ["O", 0.8381, 0.7404, 0.0953], ["Hf", 0.3305, 0.6087, 0.7354], ["Hf", 0.284, 0.1343, 0.4471], ["Hf", 0.0455, 0.5197, 0.3799], ["Hf", 0.2447, 0.3231, 0.8708], ["Hf", 0.6255, 0.5623, 0.4182], ["O", 0.5843, 0.2351, 0.6441], ["O", 0.2223, 0.5045, 0.8225], ["Hf", 0.4959, 0.0961, 0.9623], ["O", 0.1127, 0.3902, 0.9923], ["O", 0.8796, 0.4409, 0.7617], ["O", 0.5346, 0.4084, 0.4807], ["O", 0.3252, 0.4582, 0.2578], ["O", 0.3363, 0.4045, 0.0231], ["O", 0.9403, 0.0159, 0.4433], ["O", 0.4152, 0.1297, 0.5605], ["Hf", 0.2075, 0.0624, 0.0617], ["O", 0.7575, 0.3154, 0.1392], ["O", 0.9335, 0.6191, 0.2845], ["O", 0.4634, 0.6034, 0.3675], ["O", 0.5428, 0.3549, 0.1608], ["Hf", 0.8849, 0.7575, 0.3969], ["Hf", 0.9265, 0.0406, 0.2731], ["Hf", 0.6833, 0.2857, 0.5095], ["O", 0.8602, 0.2252, 0.8859], ["O", 0.9253, 0.2167, 0.3252], ["O", 0.7576, 0.9482, 0.2544], ["O", 0.292, 0.7761, 0.3637], ["O", 0.6268, 0.5214, 0.9866], ["O", 0.1361, 0.112, 0.8965], ["Hf", 0.0055, 0.6704, 0.1215], ["O", 0.7015, 0.7205, 0.3668], ["Hf", 0.758, 0.8532, 0.7948], ["O", 0.3025, 0.9467, 0.1909], ["O", 0.2809, 0.2085, 0.7247], ["O", 0.011, 0.6296, 0.7258], ["O", 0.3144, 0.3045, 0.4753], ["O", 0.0977, 0.0283, 0.2304], ["Hf", 0.7721, 0.9084, 0.0737], ["Hf", 0.2931, 0.0369, 0.7913], ["O", 0.1544, 0.7605, 0.1848], ["P", 0.5603, 0.6883, 0.6766], ["Hf", 0.417, 0.3004, 0.6448], ["Hf", 0.2914, 0.6398, 0.2464], ["O", 0.2304, 0.9647, 0.465], ["O", 0.9145, 0.5538, 0.9948], ["O", 0.1076, 0.6646, 0.9709], ["Hf", 0.0682, 0.7759, 0.6465], ["Hf", 0.2059, 0.3819, 0.1452], ["O", 0.2036, 0.5623, 0.4261], ["P", 0.423, 0.9963, 0.2314], ["O", 0.595, 0.812, 0.7148], ["O", 0.1071, 0.9156, 0.0024], ["O", 0.3563, 0.6911, 0.0992], ["Hf", 0.5431, 0.0256, 0.6302], ["Hf", 0.6516, 0.9026, 0.3932], ["O", 0.7869, 0.8625, 0.5094], ["O", 0.7525, 0.4491, 0.5309], ["Hf", 0.1435, 0.8792, 0.3218], ["O", 0.3659, 0.9365, 0.6662], ["O", 0.869, 0.0713, 0.1014], ["O", 0.867, 0.925, 0.9209], ["Hf", 0.7634, 0.1877, 0.0168], ["Hf", 0.7553, 0.6325, 0.968], ["O", 0.6748, 0.0626, 0.4909], ["Hf", 0.836, 0.5635, 0.6502], ["Hf", 0.3614, 0.4674, 0.4369], ["Hf", 0.2466, 0.7829, 0.9968], ["O", 0.9877, 0.3727, 0.4779], ["O", 0.4796, 0.0631, 0.7945], ["O", 0.6594, 0.6339, 0.599], ["O", 0.2344, 0.7178, 0.6234], ["Hf", 0.0209, 0.9824, 0.8501], ["O", 0.6812, 0.8009, 0.9533], ["O", 0.9651, 0.8518, 0.2677], ["Hf", 0.5061, 0.3973, 0.9817], ["O", 0.4511, 0.6942, 0.596], ["O", 0.6616, 0.2631, 0.3295], ["O", 0.4251, 0.3652, 0.8177], ["O", 0.1462, 0.9111, 0.7498], ["Hf", 0.9321, 0.266, 0.7358], ["O", 0.0532, 0.8007, 0.47], ["O", 0.3366, 0.1774, 0.9507], ["O", 0.7825, 0.669, 0.7934], ["O", 0.109, 0.1872, 0.4473], ["O", 0.1248, 0.5461, 0.1992], ["O", 0.7103, 0.0035, 0.7146], ["O", 0.2118, 0.2109, 0.1512], ["P", 0.6593, 0.3516, 0.227], ["O", 0.6643, 0.035, 0.0025], ["O", 0.9292, 0.6171, 0.508], ["O", 0.3553, 0.4708, 0.6179], ["O", 0.8289, 0.2171, 0.5905], ["O", 0.3159, 0.7347, 0.8514], ["O", 0.9686, 0.0917, 0.713]]}, "structure_after_r2scan": {"lattice_angstrom": [[11.273, -0.154, -0.34], [-0.154, 11.319, -0.108], [-0.34, -0.108, 11.484]], "sites_fractional": [["O", 0.9212, 0.8645, 0.7123], ["O", 0.521, 0.5966, 0.7682], ["O", 0.4294, 0.087, 0.1272], ["O", 0.5113, 0.9232, 0.2495], ["O", 0.3476, 0.9573, 0.9324], ["Hf", 0.8338, 0.0334, 0.585], ["O", 0.1228, 0.3464, 0.3266], ["O", 0.0694, 0.3383, 0.7751], ["O", 0.7017, 0.4784, 0.2774], ["P", 0.0373, 0.2925, 0.4143], ["O", 0.5959, 0.2361, 0.9684], ["Hf", 0.0379, 0.509, 0.8651], ["O", 0.5065, 0.8995, 0.4998], ["O", 0.3832, 0.0767, 0.3357], ["Hf", 0.3423, 0.8226, 0.5387], ["O", 0.8385, 0.7328, 0.0967], ["Hf", 0.3273, 0.5959, 0.731], ["Hf", 0.2528, 0.1234, 0.4438], ["Hf", 0.0588, 0.5321, 0.3614], ["Hf", 0.2351, 0.3201, 0.8687], ["Hf", 0.6398, 0.5664, 0.4146], ["O", 0.5673, 0.2291, 0.6216], ["O", 0.2176, 0.4979, 0.8168], ["Hf", 0.4995, 0.0789, 0.9599], ["O", 0.1058, 0.3888, 0.9847], ["O", 0.8718, 0.4424, 0.7651], ["O", 0.542, 0.4129, 0.4631], ["O", 0.3171, 0.4673, 0.2462], ["O", 0.3293, 0.3957, 0.0253], ["O", 0.9334, 0.9953, 0.45], ["O", 0.3715, 0.1096, 0.5874], ["Hf", 0.2356, 0.07, 0.0367], ["O", 0.7649, 0.3202, 0.1434], ["O", 0.9379, 0.6437, 0.296], ["O", 0.472, 0.6023, 0.3631], ["O", 0.546, 0.3559, 0.1627], ["Hf", 0.8832, 0.7924, 0.3871], ["Hf", 0.9451, 0.0504, 0.2884], ["Hf", 0.6759, 0.2877, 0.5004], ["O", 0.8509, 0.2239, 0.8967], ["O", 0.9354, 0.2248, 0.3464], ["O", 0.7733, 0.9307, 0.2688], ["O", 0.3196, 0.7921, 0.3627], ["O", 0.6195, 0.5152, 0.9864], ["O", 0.1434, 0.116, 0.8839], ["Hf", 0.003, 0.6557, 0.1201], ["O", 0.6968, 0.7272, 0.3619], ["Hf", 0.7617, 0.8532, 0.7967], ["O", 0.2875, 0.9407, 0.1806], ["O", 0.263, 0.2165, 0.7224], ["O", 0.0126, 0.6245, 0.7251], ["O", 0.3371, 0.2847, 0.4594], ["O", 0.125, 0.054, 0.3103], ["Hf", 0.7889, 0.9056, 0.0805], ["Hf", 0.299, 0.0397, 0.7638], ["O", 0.1586, 0.7263, 0.206], ["P", 0.5595, 0.6784, 0.6735], ["Hf", 0.4012, 0.2926, 0.6463], ["Hf", 0.3269, 0.652, 0.2525], ["O", 0.2293, 0.9515, 0.4851], ["O", 0.9086, 0.5531, 0.9855], ["O", 0.1115, 0.6616, 0.9769], ["Hf", 0.0565, 0.7667, 0.6315], ["Hf", 0.1941, 0.3754, 0.1401], ["O", 0.2221, 0.5749, 0.4082], ["P", 0.4071, 0.0032, 0.2284], ["O", 0.5985, 0.8015, 0.7148], ["O", 0.1268, 0.9189, 0.992], ["O", 0.3687, 0.7068, 0.1015], ["Hf", 0.5399, 0.0336, 0.6265], ["Hf", 0.6403, 0.9039, 0.3912], ["O", 0.7708, 0.8706, 0.5139], ["O", 0.7596, 0.4525, 0.5246], ["Hf", 0.1579, 0.8736, 0.3222], ["O", 0.3905, 0.9166, 0.6813], ["O", 0.8748, 0.0753, 0.1213], ["O", 0.8759, 0.9329, 0.9274], ["Hf", 0.7652, 0.186, 0.0282], ["Hf", 0.7475, 0.6303, 0.9634], ["O", 0.6669, 0.0708, 0.4855], ["Hf", 0.8352, 0.5698, 0.6519], ["Hf", 0.3669, 0.4543, 0.4257], ["Hf", 0.2561, 0.7798, 0.9882], ["O", 0.9943, 0.4067, 0.473], ["O", 0.4874, 0.0844, 0.7896], ["O", 0.6561, 0.6273, 0.5973], ["O", 0.2252, 0.707, 0.6254], ["Hf", 0.0282, 0.978, 0.8413], ["O", 0.6876, 0.8035, 0.951], ["O", 0.9843, 0.8739, 0.2478], ["Hf", 0.4994, 0.3852, 0.9829], ["O", 0.4463, 0.6813, 0.5916], ["O", 0.6708, 0.2628, 0.3241], ["O", 0.4204, 0.3693, 0.8153], ["O", 0.1497, 0.9155, 0.7338], ["Hf", 0.914, 0.2652, 0.7472], ["O", 0.0648, 0.7931, 0.4524], ["O", 0.3487, 0.1812, 0.9415], ["O", 0.7829, 0.6693, 0.7953], ["O", 0.1037, 0.2121, 0.4988], ["O", 0.0692, 0.504, 0.1876], ["O", 0.7082, 0.0027, 0.7118], ["O", 0.1879, 0.2023, 0.1328], ["P", 0.6677, 0.3547, 0.2263], ["O", 0.6635, 0.0272, 0.0238], ["O", 0.9077, 0.674, 0.5319], ["O", 0.3463, 0.4596, 0.603], ["O", 0.8217, 0.2229, 0.591], ["O", 0.3213, 0.7205, 0.8511], ["O", 0.9552, 0.0919, 0.7202]]}, "run_times": ["r²SCAN and HSE06 on the channel's crystal in our DFT code (8 atoms): 8 s on 16 vCPUs (Intel Xeon).", "melt, quench and vibrations of the glass with PET-MAD, 6 runs (110 atoms): 2,249 to 2,726 s each on 4 vCPUs (AMD EPYC).", "r²SCAN relaxation of the glass in our DFT code, 6 runs (110 atoms): 255 to 842 s each on 16 vCPUs (AMD EPYC).", "levels of the glass in our DFT code, once with HSE06 and twice with dielectric-dependent PBE0, 6 runs (110 atoms): 584 to 987 s each on 16 vCPUs (AMD EPYC, Intel Xeon).", "melt and quench of the insulator on the channel with PET-MAD, 10 runs (290 atoms): 772 to 2,811 s each on 16 vCPUs (AMD EPYC, Intel Xeon).", "r²SCAN relaxation of the stack in our DFT code, 10 runs (386 atoms): 265 to 628 s each on 16 vCPUs (AMD EPYC, Intel Xeon)."]}